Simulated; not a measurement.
{"formula": "TlCuPuSeS2", "space_group": "P2_1/m", "property": "band gap", "method": {"name": "HSE06, without phonons or spin–orbit coupling", "program": "dft"}, "notes": ["HSE06 exaggerates a metal's splitting of the spins, and can make a half-metal of one that really has no such gap, or no moments.", "The calculation keeps the crystal's symmetry, so it could miss a gap that needs orbitals or charges to order, or atoms to pair.", "The remaining notes are on the crystal's structure and ground state.", "A partly filled 5f shell has several states in r²SCAN, and a calculation can end in one that is up to 0.1 eV per atom above the lowest, with another gap and another ranking of the magnetic orders.", "r²SCAN puts the filled 5f levels of plutonium too high and the empty ones too low, which can close a gap, and then makes its magnetic order unreliable.", "r²SCAN+rVV10 can give a metal moments that are too large, or that the real one lacks, and can choose the wrong order."], "caution": "Some of these results are doubtful; see the notes after them.", "values": {"band_gap_eV": 0.0, "gap_of_one_spin_eV": 2.73}, "structure": {"cell": {"a": 8.618, "b": 3.989, "c": 9.127, "beta": 106.31}, "sites": [["Tl", "2e", 0.1913, 0.25, 0.2261], ["Cu", "2e", 0.0784, 0.25, 0.5909], ["Pu", "2e", 0.674, 0.25, 0.1588], ["Se", "2e", 0.7847, 0.25, 0.4771], ["S", "2e", 0.1209, 0.25, 0.8537], ["S", "2e", 0.5454, 0.25, 0.849]], "relaxed_in": "r²SCAN+rVV10", "starting_structure": "a calculated one from the Open Quantum Materials Database"}, "ground_state": {"method": "r²SCAN+rVV10", "program": "dft", "energy_above_hull_meV_per_atom": 42, "band_gap_eV": 0.0, "band_gap_with_spin_orbit_eV": 0.0, "magnetic_order": "ferromagnetic", "kind_of_order_is_decided_in_this_method": false}, "notes_on_the_results": {"notes": ["It is a half-metal in HSE06: the minority spin has a gap of 2.73 eV, with the Fermi level about 0.3 eV above the gap's lower edge.", "In r²SCAN+rVV10 it isn't a half-metal.", "The remaining notes are on the crystal's structure and ground state.", "The crystal's relaxation moved far from the starting structure.", "The ground state's moments on plutonium are the spins alone, without the orbital moments that spin–orbit coupling brings. The real moments on plutonium, and their order, may be quite different, or they may vanish.", "The magnetic order is undecided, since a further order might lie lower by a rougher run, and the search that included it couldn't be completed."], "on_the_method": {"known_error": "In our tests HSE06 and r²SCAN disagreed on which magnets are half-metals, as on Co₂MnSi and Co₂FeSi, and we have no test of one spin's gap against measurement."}}, "run_times": {"this_property": ["HSE06 single point with band energies, 3 runs (12 atoms, 48 k-points, bands at 8 k-points, spin-polarised): 26 to 44 min each on 16 vCPUs (Intel Xeon), summing to 1.7 h.", "PBEsol+U single point, 3 runs (12 atoms, 12 k-points, spin-polarised): 23 s to 4.7 min each on 4 vCPUs (Intel Xeon), summing to 5.8 min.", "PBEsol+U search for the lowest filling of the orbitals (12 atoms, 12 k-points, spin-polarised, light settings): 9.6 min on 4 vCPUs (Intel Xeon).", "HSE06 single point with band energies, with its SCF unconverged, 2 runs (12 atoms, 48 k-points, bands at 8 k-points, spin-polarised): 1.7 to 8.9 min each on 16 vCPUs.", "Together these used 31 vCPU-hours."]}}